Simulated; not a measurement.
{"reaction": "[Co(H₂O)₆]²⁺ + C₂H₃O₃⁻ ⇌ [Co(C₂H₃O₃)(H₂O)₄]⁺ + 2 H₂O", "what": "Binding of C₂H₃O₃⁻, to give Co(II) with 1 × glycolate, at a net charge of +1", "ligand": {"name": "glycolate", "as_a_neutral_molecule": "C₂H₄O₃", "SMILES_without_its_movable_protons,_and_with_its_donors_numbered": "[O-:1]CC([O-:2])=[O:3]"}, "about": "An equilibrium in water at 25 °C and infinite dilution, of the sort that decides what wet etches, cleans and polishes dissolve and keep in solution. A complex here has one central atom, and is given in its lowest form found, with whatever number of bound waters that has. Ions and ligands are crossed to fill series, so many of these species would really precipitate, polymerise or react further, or form too slowly to be seen, and none of that is considered.", "series": ["Binding of C₂H₃O₃⁻, to give M(II) with 1 × glycolate, at a net charge of +1", "Binding of L, with a charge of −1, to give Co(II) with 1 × L, at a net charge of +1", "Binding of C₂H₃O₃⁻, to give Co(II) with n × glycolate, at a net charge of +2 − n"], "method": {"solvent": "There are two models of the water, both inside a continuum. The fuller one gives each solute 12 explicit outer waters, beyond any that are bound to its centre. The other has no outer waters. The continuum has no hydrogen bonds, and hydrates small or highly charged ions too weakly, so without outer waters a reaction that neutralises charge is often too favourable by many powers of ten.", "structures": "The learned potential OrbMol-v2, with a cheap continuum and corrections from DFT, searched the number of bound waters, the donors, the protons' places, the shape and the conformation. The lowest forms were then relaxed in B3LYP-D4 by PySCF, in C-PCM water with SMD's radii, with def2-SVP on H to F, def2-TZVP on heavier atoms (less the main groups' f functions), and diffuse functions on N, chalcogens and halogens. They were ranked by their free energy in ωB97M-V, the main method, less 8 kJ/mol for each bound water, which is our estimate of its gain from outer waters. The lowest was given outer waters, as were any close second and any likely form with one or two more bound waters, which may last only among outer ones. The lowest of those was then taken, by that method and the potential's vibrations, or by DFT's own where those were in doubt. It's used in every method. The model with no outer waters uses the form from which that cluster was begun, which needn't be its own lowest. Except under its clusters, a species is described below as it is with no outer waters.", "outer_waters": "The learned potential searched about 250 arrangements of the outer waters on that form, and B3LYP-D4 relaxed the whole of the likeliest cluster in which the solute keeps its protons and ligands. Its vibrations are from one-sided differences of DFT's forces, less the potential's estimate of their anharmonic error. A solute X has the chemical potential of X(H₂O)₁₂, less that of (H₂O)₁₂ at a twelfth of the liquid's concentration. One minimum so stands for the liquid's many arrangements. Bound waters may come off as it relaxes, which leaves more than 12 outer ones, and those further ones are subtracted at water's own chemical potential. The solute's conformation isn't searched again among the waters, so it may keep an inner hydrogen bond that they would really open. A free ligand, or an ion with only water's ligands, usually has the mean of two or three independent searches. Any CCSD(T) value with outer waters is ωB97M-V's, plus what CCSD(T) changes in the reaction without them, in which each proton is for this counted as H₃O⁺ less H₂O. There is none if a species has another form among the waters.", "free_energies": "All methods share the terms for nuclear motion: a rigid rotor with B3LYP-D4's unscaled harmonic vibrations, from differences of its forces, with Grimme's free-rotor entropy for modes under about 100 cm⁻¹. Small imaginary wavenumbers, which waters' nearly free turns often give, count as real. The terms include the spin's multiplicity and the symmetry number, which for a complex and its clusters is that of its donors on the nearest ideal polyhedron, halved if it's chiral and its ligand isn't. A linear complex has the whole molecule's, if that is larger. Other forms, conformers and orbital degeneracy aren't counted. Solutes are at 1 mol/L, and water is the pure liquid.", "energies": "Final energies are single points by PySCF, in the def2-TZVPD basis with density fitting, in SMD's continuum of water at 25 °C, with SMD18's radii for Br and I and at least 2 Å for each metal. Elements past Kr have def2's scalar-relativistic core potentials, and there is no other relativity, no spin–orbit coupling and no counterpoise correction. The second continuum is C-PCM, with 1.2 times the van der Waals radii (1.32 Å for H, and at least 2.4 Å for metals) and no surface tensions. The values in a vacuum are on the same structures. There most ions with two or more negative charges don't bind their last electrons, which only the basis holds in. Open shells are unrestricted. Several fillings of the centre's open shell were tried where its levels lie close.", "water": "With outer waters, a water molecule's chemical potential is the step from (H₂O)₁₂ to (H₂O)₁₃, by the means of about 16 searches of each. Without them, it's that of one molecule in the continuum, at 55.34 mol/L.", "properties": "Charges, spins and Wiberg's bond orders are of ωB97M-V's orbitals in SMD, in intrinsic atomic orbitals that are built on the free atoms' Hartree–Fock orbitals. The frontier levels are that calculation's too, where the lowest empty one is often a diffuse state, and the dipole is about the centre of mass.", "tests": "Of 464 species that were searched again with twice the starts, 13 came out over 14 kJ/mol lower with outer waters, which is 2.5 powers of ten in a constant, and 13 as much higher. The largest fall was 25 kJ/mol. Of 925 searches of outer waters on ions that had several, 1 ended over 25 kJ/mol above their middle one, or the lower of two. Such a stray is left out, but wouldn't be noticed in a complex with a ligand, which nearly always has only one. In 189 reactions with no outer waters, ωB97M-V/def2-QZVPPD was 2.9 kJ/mol from the main method on average (4.2% of their free energies' mean size). In 189 reactions with no outer waters, ωB97M-V by Psi4 was 0.9 kJ/mol from the main method on average (1.3% of their free energies' mean size).", "runs": "The runs below include those on rival forms, whose warnings needn't apply to the forms that are used."}, "results": [{"model": "with 12 outer waters", "equation": "[Co(H₂O)₆]²⁺ + C₂H₃O₃⁻ ⇌ [Co(C₂H₃O₃)(H₂O)₄]⁺ + 2 H₂O", "known_error": "Against 553 binding constants that were measured, or follow from measured constants, ωB97M-V's values with 12 outer waters were 2.5 powers of ten off on average (50% of their mean size), with a mean error of +1.8. The other methods' average misses were: PBE0-D3(BJ) 3.3, r²SCAN-D4 2.9, CCSD(T) 2.5 (on 131). Between like-charged cases that differ only in the ion or the ligand, the 2741 changes were off by 67% of their measured mean size, and 92% of the 1754 of a power of ten or more had the right sign. Within one oxidation state, the 2708 changes were off by 67% of their measured mean size, and 92% of the 1736 of a power of ten or more had the right sign. The check of ωB97M-V, whose marks were 2 powers of ten, 50% and 85%, was missed. For the 172 with a ligand that we class, like this one, as binding by two donors, the mean error was +2.3, with a standard deviation of 1.8. For the 137 with this case's charges, the mean error was +1.3, with a standard deviation of 2.0. For the 52 with this ion, the mean error was +2.8, with a standard deviation of 2.4. For the 6 with this ligand, the mean error was +3.6, with a standard deviation of 1.6.", "scatter": "Independent searches of one solute's outer waters scatter by about 6 kJ/mol, which here is a standard deviation of about 1.3 in the value.", "log₁₀ K of binding": {"ωB97M-V": 6.0, "PBE0-D3(BJ)": 7.8, "r²SCAN-D4": 7.3}, "agreement": "The 3 methods agree in sign, and span 1.8, or 30% of ωB97M-V's value. They share the structures and the model of the water, whose errors aren't in that spread."}, {"model": "with no outer waters", "equation": "[Co(H₂O)₆]²⁺ + C₂H₃O₃⁻ ⇌ [Co(C₂H₃O₃)(H₂O)₄]⁺ + 2 H₂O", "known_error": "Against 553 binding constants that were measured, or follow from measured constants, ωB97M-V's values with no outer waters were 9.3 powers of ten off on average (185% of their mean size), with a mean error of +9.3. The other methods' average misses were: PBE0-D3(BJ) 10.0, r²SCAN-D4 10.1, LC-ωPBE-D3(BJ) 10.4, CCSD(T) 9.1 (on 188). Between like-charged cases that differ only in the ion or the ligand, the 2741 changes were off by 121% of their measured mean size, and 93% of the 1754 of a power of ten or more had the right sign. Within one oxidation state, the 2708 changes were off by 120% of their measured mean size, and 93% of the 1736 of a power of ten or more had the right sign. The check of ωB97M-V, whose marks were 2 powers of ten, 50% and 85%, was missed. For the 172 with a ligand that we class, like this one, as binding by two donors, the mean error was +9.8, with a standard deviation of 4.6. For the 137 with this case's charges, the mean error was +7.7, with a standard deviation of 4.2. For the 52 with this ion, the mean error was +7.8, with a standard deviation of 5.1. For the 6 with this ligand, the mean error was +5.4, with a standard deviation of 1.6.", "log₁₀ K of binding": {"ωB97M-V": 6.1, "PBE0-D3(BJ)": 5.9, "r²SCAN-D4": 6.0, "LC-ωPBE-D3(BJ)": 6.6}, "agreement": "The 4 methods agree in sign, and span 0.7, or 11% of ωB97M-V's value. They share the structures and the model of the water, whose errors aren't in that spread.", "in_another_continuum": {"ωB97M-V in C-PCM": 8.8}}], "free_energy's_parts_kJ_per_mol": {"ωB97M-V energy in a vacuum": -730.6, "ωB97M-V SMD solvation": 707.3, "B3LYP-D4 nuclear motion, with spin and symmetry": -11.6, "total with no outer waters": -34.9, "ωB97M-V change to the model with outer waters": 0.5, "total with 12 outer waters": -34.4}, "species": [{"species": "[Co(H₂O)₆]²⁺", "spin": "quartet", "spins_tried": ["quartet"], "ωB97M-V_⟨S²⟩": 3.754, "coordination_number": 6, "shape": "octahedral", "bonds_to_the_centre": [{"donor": "H₂O", "B3LYP-D4_lengths_Å": [2.112, 2.113, 2.113, 2.126, 2.126, 2.126], "ωB97M-V_bond_orders": [0.16, 0.16, 0.16, 0.16, 0.16, 0.16]}], "ωB97M-V_charges_e": {"Co": 1.44, "H₂O, on average": 0.09}, "ωB97M-V_spin_on_the_centre": 2.8, "most_positive_proton": {"on": "O", "ωB97M-V_charge_e": 0.436, "B3LYP-D4_bond_length_Å": 0.971}, "ωB97M-V_levels_eV": {"highest filled": -10.672, "lowest empty": 0.311}, "ωB97M-V_dipole_D": 8.37, "ωB97M-V_SMD_solvation_energy_kJ_per_mol": -928.8, "B3LYP-D4_zero_point_energy_kJ_per_mol": 384.8, "B3LYP-D4_symmetric_stretch_of_the_bonds_to_the_centre_cm⁻¹": 346, "symmetry_number": 24, "searched": {"relaxations by the learned potential": 396, "constitutions ranked by DFT": 13, "forms that DFT began to relax": 12}, "other_forms": [{"form": "[Co(H₂O)₅]²⁺", "spin": "quartet", "shape": "trigonal bipyramidal", "donors": {"H₂O": 5}, "free_energy_above_it_with_no_outer_waters_kJ_per_mol": {"ωB97M-V": 27.5, "PBE0-D3(BJ)": 23.6, "r²SCAN-D4": 29.8, "LC-ωPBE-D3(BJ)": 21.7}}], "its_clusters_with_outer_waters": [{"hydrogen_bonds_given_to_the_outer_waters": 12, "hydrogen_bonds_taken_from_them": 6, "ωB97M-V_charge_on_them_e": 0.52, "B3LYP-D4_bonds_to_the_centre_Å": {"H₂O": [2.138, 2.142, 2.143, 2.153, 2.156, 2.156]}, "ωB97M-V_chemical_potential_less_that_with_no_outer_waters_kJ_per_mol": -12.3}, {"hydrogen_bonds_given_to_the_outer_waters": 12, "hydrogen_bonds_taken_from_them": 3, "ωB97M-V_charge_on_them_e": 0.63, "B3LYP-D4_bonds_to_the_centre_Å": {"H₂O": [2.072, 2.134, 2.137, 2.148, 2.15, 2.172]}, "ωB97M-V_chemical_potential_less_that_with_no_outer_waters_kJ_per_mol": -23.4}, {"hydrogen_bonds_given_to_the_outer_waters": 12, "hydrogen_bonds_taken_from_them": 4, "ωB97M-V_charge_on_them_e": 0.59, "B3LYP-D4_bonds_to_the_centre_Å": {"H₂O": [2.073, 2.13, 2.151, 2.156, 2.162, 2.167]}, "ωB97M-V_chemical_potential_less_that_with_no_outer_waters_kJ_per_mol": -14.9}]}, {"species": "C₂H₃O₃⁻", "spin": "singlet", "the_ligands'_movable_protons_are_on": {"alcohol O": 1}, "most_positive_proton": {"on": "O", "ωB97M-V_charge_e": 0.384, "B3LYP-D4_bond_length_Å": 0.979}, "ωB97M-V_most_negative_donor's_charge_e": -0.77, "ωB97M-V_levels_eV": {"highest filled": -9.663, "lowest empty": 1.121}, "ωB97M-V_dipole_D": 4.49, "ωB97M-V_SMD_solvation_energy_kJ_per_mol": -275.6, "B3LYP-D4_zero_point_energy_kJ_per_mol": 140.9, "symmetry_number": 1, "searched": {"relaxations by the learned potential": 132, "constitutions ranked by DFT": 2, "forms that DFT began to relax": 1}, "its_clusters_with_outer_waters": [{"hydrogen_bonds_given_to_the_outer_waters": 0, "hydrogen_bonds_taken_from_them": 6, "ωB97M-V_charge_on_them_e": -0.37, "ωB97M-V_chemical_potential_less_that_with_no_outer_waters_kJ_per_mol": -4.8}, {"hydrogen_bonds_given_to_the_outer_waters": 1, "hydrogen_bonds_taken_from_them": 5, "ωB97M-V_charge_on_them_e": -0.29, "ωB97M-V_chemical_potential_less_that_with_no_outer_waters_kJ_per_mol": 5.3}, {"hydrogen_bonds_given_to_the_outer_waters": 1, "hydrogen_bonds_taken_from_them": 6, "ωB97M-V_charge_on_them_e": -0.34, "ωB97M-V_chemical_potential_less_that_with_no_outer_waters_kJ_per_mol": 8.6}]}, {"species": "[Co(C₂H₃O₃)(H₂O)₄]⁺", "spin": "quartet", "spins_tried": ["quartet"], "ωB97M-V_⟨S²⟩": 3.754, "coordination_number": 6, "shape": "octahedral", "opposite_each_other": ["H₂O and H₂O", "H₂O and alcohol OH of C₂H₃O₃", "H₂O and carboxyl O of C₂H₃O₃"], "bonds_to_the_centre": [{"donor": "carboxyl O of C₂H₃O₃", "B3LYP-D4_lengths_Å": [2.047], "ωB97M-V_bond_orders": [0.21]}, {"donor": "alcohol OH of C₂H₃O₃", "B3LYP-D4_lengths_Å": [2.141], "ωB97M-V_bond_orders": [0.14]}, {"donor": "H₂O", "B3LYP-D4_lengths_Å": [2.118, 2.125, 2.131, 2.139], "ωB97M-V_bond_orders": [0.16, 0.16, 0.15, 0.15]}], "ωB97M-V_charges_e": {"Co": 1.43, "C₂H₃O₃": -0.78, "H₂O, on average": 0.09}, "ωB97M-V_spin_on_the_centre": 2.79, "the_ligands'_movable_protons_are_on": {"alcohol O, bound to the centre": 1}, "most_positive_proton": {"on": "O", "ωB97M-V_charge_e": 0.435, "B3LYP-D4_bond_length_Å": 0.971}, "ωB97M-V_levels_eV": {"highest filled": -10.045, "lowest empty": 0.457}, "ωB97M-V_dipole_D": 19.78, "ωB97M-V_SMD_solvation_energy_kJ_per_mol": -435.4, "B3LYP-D4_zero_point_energy_kJ_per_mol": 404.5, "symmetry_number": 1, "searched": {"relaxations by the learned potential": 176, "constitutions ranked by DFT": 29, "forms that DFT began to relax": 9}, "other_forms": [{"form": "[Co(C₂H₃O₃)(H₂O)₅]⁺", "spin": "quartet", "shape": "octahedral", "donors": {"carboxyl O of C₂H₃O₃": 1, "H₂O": 5}, "the_ligands'_movable_protons_are_on": {"alcohol O": 1}, "free_energy_above_it_with_no_outer_waters_kJ_per_mol": {"ωB97M-V": 2.1, "PBE0-D3(BJ)": 0.0, "r²SCAN-D4": -2.6, "LC-ωPBE-D3(BJ)": 5.6}}, {"form": "[Co(C₂H₃O₃)(H₂O)₃]⁺", "spin": "quartet", "shape": "trigonal bipyramidal", "donors": {"alcohol OH of C₂H₃O₃": 1, "carboxyl O of C₂H₃O₃": 1, "H₂O": 3}, "the_ligands'_movable_protons_are_on": {"alcohol O, bound to the centre": 1}, "free_energy_above_it_with_no_outer_waters_kJ_per_mol": {"ωB97M-V": 17.8, "PBE0-D3(BJ)": 12.6, "r²SCAN-D4": 17.3, "LC-ωPBE-D3(BJ)": 11.3}}], "B3LYP-D4_harmonic_wavenumbers_cm⁻¹": "47 57 74 95 112 119 129 131 135 141 148 165 175 190 217 234 260 300 311 316 336 384 390 400 409 411 532 536 556 564 571 582 711 921 1009 1061 1189 1258 1364 1414 1452 1580 1581 1582 1582 1631 3061 3122 3749 3751 3751 3752 3779 3826 3826 3827 3828", "B3LYP-D4_atoms_Å": "Co 0.000 0.000 0.000; O -1.740 0.282 -1.215; C -1.739 1.525 -1.925; C -0.327 2.111 -1.953; O 0.547 1.574 -1.190; O -0.118 3.085 -2.696; H -2.399 2.253 -1.427; H -2.091 1.376 -2.957; O -0.737 -1.583 1.221; O 0.613 -1.478 -1.398; O -0.758 1.369 1.458; O 1.864 -0.173 0.990; H -2.612 0.113 -0.826; H -0.957 -1.344 2.136; H -1.518 -2.047 0.879; H 0.702 -2.383 -1.058; H 0.046 -1.548 -2.183; H -0.355 1.331 2.340; H -0.712 2.301 1.189; H 2.154 0.608 1.489; H 1.948 -0.920 1.606", "forms_compared_with_outer_waters": {"about": "Each is from its own search, and as DFT left it. Their free energies are by ωB97M-V and the learned potential's vibrations, and are unsure by about 10 kJ/mol. ", "forms": [{"form": "[Co(C₂H₃O₃)(H₂O)₄]⁺", "spin": "quartet", "shape": "octahedral", "donors": {"alcohol OH of C₂H₃O₃": 1, "carboxyl O of C₂H₃O₃": 1, "H₂O": 4}, "the_ligands'_movable_protons_are_on": {"alcohol O, bound to the centre": 1}, "free_energy_kJ_per_mol": 0}, {"form": "[Co(C₂H₃O₃)(H₂O)₅]⁺", "spin": "quartet", "shape": "octahedral", "donors": {"carboxyl O of C₂H₃O₃": 1, "H₂O": 5}, "the_ligands'_movable_protons_are_on": {"alcohol O": 1}, "free_energy_kJ_per_mol": 15}]}, "its_clusters_with_outer_waters": [{"hydrogen_bonds_given_to_the_outer_waters": 9, "hydrogen_bonds_taken_from_them": 5, "ωB97M-V_charge_on_them_e": 0.35, "B3LYP-D4_bonds_to_the_centre_Å": {"carboxyl O of C₂H₃O₃": [2.09], "alcohol OH of C₂H₃O₃": [2.139], "H₂O": [2.133, 2.135, 2.141, 2.142]}, "ωB97M-V_chemical_potential_less_that_with_no_outer_waters_kJ_per_mol": -31.4}], "the_first_cluster's_B3LYP-D4_atoms_Å": "Co 0.000 0.000 0.000; O -1.882 0.237 -0.989; C -1.979 1.383 -1.820; C -0.608 2.011 -2.040; O 0.364 1.557 -1.347; O -0.517 2.941 -2.866; H -2.622 2.150 -1.357; H -2.408 1.122 -2.801; O -0.685 -1.554 1.291; O 0.464 -1.466 -1.481; O -0.408 1.470 1.502; O 1.972 -0.237 0.802; H -2.703 0.137 -0.437; H -0.844 -1.325 2.242; H -1.520 -1.984 0.977; H 1.194 -2.050 -1.180; H -0.299 -2.062 -1.704; H 0.177 1.308 2.277; H -0.278 2.425 1.252; H 2.664 0.449 0.591; H 2.348 -1.105 0.517; O -0.030 4.057 0.862; H 0.816 4.014 0.354; H 0.163 4.595 1.644; O 1.321 0.430 3.389; H 2.023 0.870 3.890; H 1.740 0.067 2.573; O -2.816 0.911 2.766; H -2.026 1.241 2.278; H -2.425 0.212 3.329; O 0.877 -3.837 1.636; H 0.313 -3.031 1.560; H 1.189 -3.837 2.554; O 1.692 4.529 -3.196; H 2.234 4.170 -3.915; H 0.913 3.919 -3.132; O -3.987 -0.140 0.605; H -3.662 0.251 1.465; H -4.855 0.250 0.424; O 2.554 -2.721 -0.157; H 3.388 -3.164 -0.372; H 2.086 -3.282 0.514; O 2.158 3.441 -0.680; H 2.237 3.967 -1.508; H 1.556 2.701 -0.958; O -2.991 -2.639 0.358; H -3.547 -1.828 0.457; H -3.433 -3.342 0.857; O -1.638 -3.095 -1.992; H -2.219 -2.959 -1.207; H -2.163 -2.805 -2.752; O 3.880 1.587 0.287; H 3.380 2.367 -0.064; H 4.296 1.896 1.106; O -0.985 -0.918 3.922; H -0.919 -1.664 4.538; H -0.113 -0.459 3.951"}], "run_times": ["a search by a learned potential (OrbMol-v2, with a cheap continuum), with single points by B3LYP-D4 in C-PCM water in PySCF, 4 runs (3 to 22 atoms): 18 to 286 s each on 8 vCPUs (AMD EPYC).", "relaxation of the likeliest forms by B3LYP-D4 in C-PCM water, in PySCF, 2 runs (22 atoms): 819 to 1,046 s each on 8 vCPUs (AMD EPYC, Intel Xeon).", "a search by a learned potential (OrbMol-v2, with a cheap continuum), with single points and forces by B3LYP-D4 in C-PCM water in PySCF, 2 runs (22 to 24 atoms): 264 to 1,086 s each on 8 vCPUs (AMD EPYC).", "relaxation of the likeliest forms by B3LYP-D4 in C-PCM water, in PySCF, 2 runs (3 to 8 atoms): 17 to 38 s each on 4 vCPUs (AMD EPYC).", "vibrations by B3LYP-D4 in C-PCM water, in PySCF, 2 runs (3 to 8 atoms): 5 to 54 s each on 4 vCPUs (AMD EPYC, Intel Xeon).", "def2-TZVPD single points in PySCF, in four functionals in SMD water, and in ωB97M-V also in C-PCM and a vacuum, 10 runs (3 to 24 atoms): 11 to 1,708 s each on 4 vCPUs (AMD EPYC, Intel Xeon).", "vibrations by B3LYP-D4 in C-PCM water, in PySCF, 5 runs (16 to 24 atoms): 251 to 854 s each on 16 vCPUs (AMD EPYC, Intel Xeon).", "a search of outer waters by a learned potential (OrbMol-v2, with a cheap continuum), 8 runs (44 to 60 atoms): 566 to 971 s each on 32 vCPUs (AMD EPYC, Intel Xeon).", "relaxation with outer waters by B3LYP-D4 in C-PCM water, in PySCF, 6 runs (44 to 55 atoms): 352 to 1,806 s each on 16 vCPUs (AMD EPYC, Intel Xeon).", "vibrations with outer waters by B3LYP-D4 in C-PCM water, in PySCF, 16 runs (44 to 57 atoms): 1,260 to 2,499 s each on 32 vCPUs (AMD EPYC, Intel Xeon).", "def2-TZVPD single points in PySCF, in three functionals in SMD water, 6 runs (44 to 55 atoms): 666 to 1,709 s each on 16 vCPUs (AMD EPYC).", "relaxation of the likeliest forms by B3LYP-D4 in C-PCM water, in PySCF (24 atoms): 1,777 s on 16 vCPUs (Intel Xeon).", "relaxation with outer waters by B3LYP-D4 in C-PCM water, in PySCF, 2 runs (57 to 60 atoms): 1,210 to 1,653 s each on 32 vCPUs (AMD EPYC, Intel Xeon).", "def2-TZVPD single points in PySCF, in three functionals in SMD water, 2 runs (57 to 60 atoms): 1,280 to 1,670 s each on 32 vCPUs (Intel Xeon)."]}